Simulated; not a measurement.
{"formula": "TaMn2B4", "space_group": "Immm", "property": "electric field gradients and quadrupole couplings", "method": {"name": "r²SCAN", "program": "dft", "known_error": "In our tests on 74 crystals, none a known magnet or with a U, 83 quadrupole couplings lay typically 10% from the measured ones, but small ones can be far off, and in four salts with nearly degenerate d orbitals Fe's Mössbauer splittings were mostly 1.6 to 3 times too large."}, "notes": ["The gradients are for atoms at rest. Vzz is the tensor's principal value of largest size. A coupling is the size of eQVzz/h, for the isotope's tabulated quadrupole moment Q (Stone, IAEA, INDC(NDS)-0833, 2021). A site's number counts its element's sites in the structure's order.", "Spin–orbit coupling is left out, which can move the gradients at and beside Ta. In our tests it moved some heavy elements' by next to nothing, and Bi's in Bi₂Se₃ by over half.", "The gradients are those of the magnetic state, whose order, uneven filling of the orbitals or slight distortion can give a site a gradient or an asymmetry that the structure's symmetry forbids. Where it makes a site's atoms differ, the largest is given. An NQR line leaves out the hyperfine field of that order, which would split it.", "The remaining notes are on the crystal's structure and ground state.", "r²SCAN can give a metal moments that are too large, or that the real one lacks, and can choose the wrong order."], "caution": "Some of these results are doubtful; see the notes after them.", "values": {"sites": {"Ta": {"Vzz_1e21_V_per_m2": -9.33, "asymmetry": 0.61, "isotope": "181Ta", "quadrupole_coupling_size_MHz": 715, "highest_NQR_line_MHz": 147}, "Mn": {"Vzz_1e21_V_per_m2": -2.66, "asymmetry": 0.53, "isotope": "55Mn", "quadrupole_coupling_size_MHz": 21.2, "highest_NQR_line_MHz": 6.06}, "B1": {"Vzz_1e21_V_per_m2": 0.28, "asymmetry": 0.17, "Vzz_axis": "along c (towards a neighbouring B)", "isotope": "11B", "quadrupole_coupling_size_MHz": 0.275, "highest_NQR_line_MHz": 0.138}, "B2": {"Vzz_1e21_V_per_m2": 0.15, "asymmetry": 0.74, "Vzz_axis": "along b", "isotope": "11B", "quadrupole_coupling_size_MHz": 0.143, "highest_NQR_line_MHz": 0.078}}}, "structure": {"cell": {"a": 3.022, "b": 3.158, "c": 12.926}, "sites": [["Ta", "2a", 0, 0, 0], ["Mn", "4j", 0.5, 0, 0.1877], ["B", "4i", 0, 0, 0.4289], ["B", "4j", 0.5, 0, 0.3549]], "relaxed_in": "r²SCAN", "starting_structure": "a calculated one from the Materials Project"}, "ground_state": {"method": "r²SCAN", "program": "dft", "energy_above_hull_meV_per_atom": 0, "magnetic_order": "ferromagnetic"}, "notes_on_the_results": {"notes": ["By Löwdin's projections, B1's p orbital along the axis of Vzz holds 0.85 electrons, and the two across it 0.92 each on average; B2's p orbital along the axis of Vzz holds 0.93 electrons, and the two across it 0.91 each on average. These counts move charge from anions to cations, so they compare only between sites with like neighbours, and to about 0.03 electron. So small an imbalance says little about the gradient.", "At Ta and Mn, a coarser mesh of k-points may change the gradient by up to a quarter, or by 0.04 × 10²¹ V/m² where it is small."]}, "run_times": {"this_property": ["r²SCAN single point with electric field gradients, 2 runs (7 atoms, spin-polarised): 31 s (3,087 k-points) and 75 s (6,561 k-points) on 16 vCPUs (AMD EPYC).", "r²SCAN single point (7 atoms, 1,600 k-points, spin-polarised): 20 s on 16 vCPUs (Intel Xeon).", "Together these used 34 vCPU-minutes."]}}